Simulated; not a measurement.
{"formula": "Rb2Na4Co2O5", "space_group": "P4_2/mnm", "property": "a calculation that gave no result", "of": {"calculation": "magnetocrystalline anisotropy", "settings": {"functional": "r2SCAN", "self-consistent": false}}, "method": {"name": "magnetocrystalline anisotropy, for the crystal as relaxed in r²SCAN+U (U = 2.3 eV on Co)", "program": "dft"}, "notes": ["The remaining notes are on the crystal's structure and ground state.", "In our tests on oxides, the gap in r²SCAN with a U missed measured ones by 0.5 eV on average, and was about as often too wide as too narrow.", "r²SCAN+U can choose the wrong magnetic order, or give one to a crystal that really has none."], "structure": {"cell": {"a": 6.44, "c": 10.134}, "sites": [["Rb", "4f", 0.304, 0.304, 0], ["Na", "4d", 0, 0.5, 0.25], ["Na", "4e", 0, 0, 0.2234], ["Co", "4g", 0.2098, 0.7902, 0], ["O", "2a", 0, 0, 0], ["O", "8j", 0.2213, 0.2213, 0.3322]], "relaxed_in": "r²SCAN+U (U = 2.3 eV on Co)", "starting_structure": "a measured one from the Crystallography Open Database"}, "ground_state": {"method": "r²SCAN+U", "program": "dft", "energy_above_hull_meV_per_atom": 0, "magnetic_order": "antiferromagnetic"}, "notes_on_the_results": {"notes": ["The anisotropy is not settled, since the spins' response to spin–orbit coupling comes out unstable. An unstable response may be the method's fault, or the calculated collinear order may be no minimum."]}, "run_times": {"this_calculation": ["r²SCAN single point with force-theorem magnetic anisotropy, stopped by an error, 3 runs (26 atoms, 32 k-points, spin-polarised): 97 s to 3.0 min each on 16 vCPUs (AMD EPYC), summing to 6.5 min."]}}